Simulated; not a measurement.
{"formula": "Cu3Ni4NbO12", "space_group": "Im-3", "property": "orbital make-up of the electronic states", "method": {"name": "r²SCAN+U (U = 3 eV on Cu and 2.4 eV on Ni), with Löwdin's projections of the states", "program": "our DFT code", "known_error": "In our tests on eleven compounds of Cr to Ni, VASP's U, which acts on other orbitals than our DFT code's, gave the d states 1 to 9 points more of the valence edge, in one made the lowest empty state another band's, and moved the d states' centre up by up to 0.4 eV and the anion's p down by up to 0.6 in the five where those were compared, while another choice of orbitals often changes a share by 10 to 60% of itself."}, "notes": ["Our DFT code projects the states on free atoms' orbitals, made orthogonal by Löwdin's method, and our own script averages over energy, so counts and shares are approximate.", "A shell's centre is the mean energy of the middle 80% of its filled states, over all its element's atoms, and its marks are the means around their 10% and 90% points. Its count includes its share of the bonds, so a formally empty shell has one too.", "What a shell has below the lowest energy that is counted, as in the 2s bands of N, O and F, is left out, so its count can be short.", "Energies are from the Fermi level, and states are counted down to −12 eV. A shell may have gaps between its marks, so its centre is a mean and needn't be a level. Weight in a distant band can pull a mark far out, and the centre too.", "The U lowers the filled states of the shell that it acts on and raises the empty ones, so these figures depend on its size.", "Densities of states are of both spins, and are converged to about 5%, except beside narrow peaks and in dips. Those at the Fermi level are averaged over about 0.1 eV, so beside a steep edge they take in its tail.", "The rest of the states lies in shells that aren't named, such as most elements' outer s, or in no orbital, as between the atoms. Most metals' empty p shells aren't projected on, so their neighbours' counts and shares take in part of that weight.", "The remaining notes are on the crystal's structure and ground state.", "r²SCAN+U can choose the wrong magnetic order, or give one to a crystal that really has none."], "caution": "The crystal's structure or ground state is in some doubt; see the notes after the results.", "values": {"filled_shells": {"Cu 3d": {"electrons_per_atom": 9.2, "centre_eV": -4.13, "lower_mark_eV": -6.4, "upper_mark_eV": -2.5}, "Ni 3d": {"electrons_per_atom": 8.0, "centre_eV": -3.98, "lower_mark_eV": -6.8, "upper_mark_eV": -1.8}, "Nb 4d": {"electrons_per_atom": 2.5, "centre_eV": -4.06, "lower_mark_eV": -7.1, "upper_mark_eV": -1.8}, "O 2p": {"electrons_per_atom": 5.0, "centre_eV": -4.15, "lower_mark_eV": -7.1, "upper_mark_eV": -1.4}}, "states_at_the_fermi_level_per_eV_per_atom": 0.2, "mean_states_per_eV_per_atom_in_ranges_from_the_fermi_level": {"−1.5 to 0 eV": 0.32, "−0.3 to 0 eV": 0.15, "0 to 0.3 eV": 0.18, "0 to 1.5 eV": 0.26}, "shares_at_the_fermi_level_percent": {"O 2p": 65, "Ni 3d": 25, "Cu 3d": 7, "Nb 4d": 1, "the rest": 3}, "states_at_the_fermi_level_per_eV_per_atom_of_its_element": {"Cu 3d": 0.09, "Ni 3d": 0.25, "Nb 4d": 0.03, "O 2p": 0.21}}, "structure": {"cell": {"a": 7.14}, "sites": [["Cu", "6b", 0, 0.5, 0.5], ["Ni", "8c", 0.25, 0.25, 0.25], ["Nb", "2a", 0, 0, 0], ["O", "24g", 0, 0.1667, 0.287]], "relaxed_in": "r²SCAN+U (U = 3 eV on Cu and 2.4 eV on Ni)", "starting_structure": "a calculated one from the Open Quantum Materials Database"}, "ground_state": {"method": "r²SCAN+U", "program": "our DFT code", "energy_above_hull_meV_per_atom": 180, "magnetic_order": "ferromagnetic"}, "notes_on_the_results": {"notes": ["Within 1.5 eV of the Fermi level the density of states, per eV and atom and averaged over about 0.1 eV, is highest (0.76) at the lower end of that range. Within 1.5 eV of the Fermi level it is lowest (0.14) at −0.20 eV.", "The remaining notes are on the crystal's structure and ground state.", "The Ni ions lie on a symmetry axis and, by a rough count from the net moment, may have their d level partly filled, and no run started from a Jahn–Teller distortion that alternates from ion to ion. So r²SCAN+U could have missed a gap that needs such a distortion, or an order of the orbitals or charges.", "The electrons with a U may settle in several states, and this is the lowest that a search found in this cell.", "The crystal comes out as a metal with its U, which suits insulators: a U favours moments, and an order of charges or orbitals that would open a gap can be missed."]}, "run_times": {"this_property": ["Our DFT code, r²SCAN+U single point with density of states (20 atoms, 7×7×7 k-mesh, 13×13×13 k-mesh for the density of states, spin-polarised): 50 s on 16 vCPUs (AMD EPYC)."]}}